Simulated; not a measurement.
{"formula": "CuIn4", "space_group": "I4/mmm", "property": "relaxed structure and formation energy", "method": {"name": "r²SCAN", "program": "dft", "known_error": "On alloys and other crystals with few anions or none in our tests, it missed measured formation enthalpies by 0.05 eV per atom and volumes by 1.5% on average. Its competing phases and elements may have used any of our builds. Put on one zero, their energies agreed within 0.13 meV per atom in nine of ten, but about one magnetic run in fifty ended in another state."}, "notes": ["A learned potential took the relaxation's first steps, and DFT finished it. No distortion of lower symmetry was looked for, except any that an order of spins or orbitals brings, so the crystal may be unstable against one.", "The hull is built from a list of measured and predicted phases of these elements, in the same method. Most of those were relaxed by a learned potential and then loosely by DFT, which in a few left the potential's cell as it was.", "In our tests the cohesive energies of 22 transition metals missed by 0.4 eV per atom on average, and a compound carries its elements' errors in proportion.", "The states at the Fermi level are averaged over about 0.1 eV.", "The formation energy is relative to fcc Cu and tetragonal In."], "caution": "Some of these results are doubtful; see the notes after them.", "values": {"formation_energy_eV_per_atom": -0.025, "energy_above_hull_meV_per_atom": 30, "cohesive_energy_eV_per_atom": 2.72, "band_gap_eV": 0.0, "states_at_fermi_level_per_eV_per_atom": 0.34, "unenhanced_sommerfeld_coefficient_mJ_per_K2_per_mol_of_atoms": 0.79, "density_g_per_cm3": 7.31, "volume_Å3_per_atom": 23.75, "magnetic_order": "none", "dimensions_of_bonding": 3, "is_polar": false, "nearest_neighbours_Å": {"Cu–In": 2.72}, "neighbours": {"Cu": "8 In at 2.72 Å [cube]", "In": "2 Cu at 2.72 Å and 6 In (1 at 2.95, 4 at 3.11 and 1 at 3.20 Å)"}, "lowest_mixture_of_other_formulas": [{"formula": "CuIn2", "space_group": "Fm-3m", "share_of_atoms": 0.6, "formation_energy_eV_per_atom": -0.078, "structure_is_by_analogy": true}, {"formula": "In", "space_group": "Cmce", "share_of_atoms": 0.4, "formation_energy_eV_per_atom": -0.019, "lies_below_the_elements_reference": true, "structure_is_by_analogy": true}], "energy_above_that_mixture_meV_per_atom": 30}, "structure": {"cell": {"a": 4.394, "c": 12.302}, "sites": [["Cu", "2a", 0, 0, 0], ["In", "8g", 0, 0.5, 0.1299]], "relaxed_in": "r²SCAN", "before_relaxation": {"source": "a calculated one, made by putting other elements into a structure from the Materials Project or the Crystallography Open Database and relaxing it with the learned potential PET-OMat", "space_group": "Ccce", "origin_choice": 2, "cell": {"a": 6.329, "b": 12.102, "c": 6.314}, "sites": [["Cu", "4a", 0, 0.25, 0.25], ["In", "16i", 0.1893, 0.122, 0.5623]]}}, "notes_on_the_results": {"notes": ["The crystal's relaxation moved far from the starting structure.", "The crystal's relaxation began in space group Ccce with 10 atoms in the primitive cell, and ended within 0.03 Å of the higher symmetry of space group I4/mmm.", "Another structure of this formula, one from OQMD in space group P4/nbm, lies 10 meV per atom above the crystal.", "No moments survive from a start with parallel spins."]}, "run_times": {"relaxation_and_ground_state": ["The learned potential PET-MAD, first guess at the structure, which DFT may not use (10 atoms): 14 s on 4 vCPUs (AMD EPYC).", "r²SCAN single point, 7 runs: from 7 s (5 atoms, 256 k-points, light settings) to 23 s (10 atoms, 144 k-points, spin-polarised, light settings) on 4 vCPUs (Intel Xeon), summing to 97 s.", "r²SCAN relaxation, 4 runs: from 13 s (5 atoms, 800 k-points, 7 steps) to 42 s (10 atoms, 384 k-points, 5 steps) on 16 vCPUs (Intel Xeon), summing to 94 s.", "r²SCAN relaxation (5 atoms, 288 k-points, 9 steps): 27 s on 4 vCPUs (Intel Xeon).", "r²SCAN single point with band energies (5 atoms, 400 k-points, bands at 172 k-points): 17 s on 4 vCPUs (Intel Xeon).", "Together these used 35 vCPU-minutes."]}}